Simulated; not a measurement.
{"series": "Crystals in R-3c with 6 Ir, 2+12 Si and 2 X in the primitive cell: Hall coefficients", "what_changes": "the element X, and at times its site or the structure's type", "about": "These values are gathered from the members' own records, and the series may have further members that aren't given here. A pair of members is compared in the methods that have both. The methods disagree on it if two put it in opposite orders, each by more than any stated margin, and it's otherwise too close to tell if one is within that margin. Signs are counted likewise. A percentage is null where the mean size is within the margin. Agreement between methods doesn't show that they're right.", "quantities": [{"quantity": "the mean weak-field Hall coefficient at 295 K, for equal mean free paths, in 1e-10 m³/C", "methods_and_checks": ["Plane-wave PAW DFT, on perfect crystals at zero pressure, some of which may really be disordered, or stable only at another pressure or temperature. The main method is r²SCAN. Every method takes the main one's 0 K lattice. The transport is semiclassical, and the scattering isn't calculated: all states are assumed to have equal paths. The mean is a third of the Hall tensor's trace, and is negative for electrons. Our Hall coefficients missed their lab check, which was fixed beforehand for equal paths. In 15 nonmagnetic compounds at room temperature, two of them silicides and none an aluminide, the main method's differed from the measured ones by a median 59%, with one sign wrong, and 5 of 14 elements' signs were wrong too. For equal times the compounds' differed by 57%, with no sign wrong. With the phonons' own scattering they differed by 39%, with no sign wrong, in the 14 that gave a value. Most of the measurements are of films or were read off figures, and three doubtful ones were left out. Other studies of three of our worst misses, which we looked for only afterwards, differ from those used by up to tenfold and lie nearer to ours, so these figures may overstate our errors up to twofold."], "members": [{"member": "MgIr3Si7 (R-3c)", "note": "In HSE06 the program warned of a possible lower state, with a gap or unpaired spins, though true metals can get that warning too. None was searched for.", "r²SCAN": 7.46, "PBEsol": 7.46, "LAK": 7.55, "HSE06": 7.39, "r²SCAN with spin–orbit coupling": 7.28}, {"member": "CaIr3Si7 (R-3c)", "note": "In HSE06 the program warned of a possible lower state, with a gap or unpaired spins, though true metals can get that warning too. None was searched for.", "r²SCAN": 4.48, "PBEsol": 4.5, "LAK": 4.47, "HSE06": 4.77, "r²SCAN with spin–orbit coupling": 3.71}, {"member": "ScIr3Si7 (R-3c)", "note": "In r²SCAN, PBEsol, LAK, HSE06 and r²SCAN with spin–orbit coupling its Fermi surface is small, so a slight shift of its bands or slight doping could change these values greatly. The mean Hall coefficient's sign depends on the scattering: r²SCAN's for equal paths is the opposite of that for equal times, and so may be wrong.", "r²SCAN": -113.0, "PBEsol": -79.9, "LAK": -123.0, "HSE06": 177.0, "r²SCAN with spin–orbit coupling": -105.0}], "agreement": {"margin": 0.05, "all methods": {"on_each_member's_sign": {"agree": 2, "disagree": 1}, "on_each_pair's_order": {"agree": 1, "disagree": 2}}, "PBEsol against r²SCAN": {"on_each_member's_sign": {"agree": 3, "disagree": 0}, "on_each_pair's_order": {"agree": 3, "disagree": 0}, "mean_difference": 11.0, "mean_absolute_difference_as_percent_of_the_mean_size": 26.5, "mean_absolute_difference_in_changes_between_members_as_percent_of_their_mean_size": 27.5}, "LAK against r²SCAN": {"on_each_member's_sign": {"agree": 3, "disagree": 0}, "on_each_pair's_order": {"agree": 3, "disagree": 0}, "mean_difference": -3.31, "mean_absolute_difference_as_percent_of_the_mean_size": 8.1, "mean_absolute_difference_in_changes_between_members_as_percent_of_their_mean_size": 8.4}, "HSE06 against r²SCAN": {"on_each_member's_sign": {"agree": 2, "disagree": 1}, "on_each_pair's_order": {"agree": 1, "disagree": 2}, "mean_difference": 96.7, "mean_absolute_difference_as_percent_of_the_mean_size": 232.4, "mean_absolute_difference_in_changes_between_members_as_percent_of_their_mean_size": 240.8}, "r²SCAN with spin–orbit coupling against r²SCAN": {"on_each_member's_sign": {"agree": 3, "disagree": 0}, "on_each_pair's_order": {"agree": 3, "disagree": 0}, "mean_difference": 2.35, "mean_absolute_difference_as_percent_of_the_mean_size": 7.2, "mean_absolute_difference_in_changes_between_members_as_percent_of_their_mean_size": 7.3}}}, {"quantity": "the mean weak-field Hall coefficient at 295 K, for equal relaxation times, in 1e-10 m³/C", "methods_and_checks": ["Plane-wave PAW DFT, on perfect crystals at zero pressure, some of which may really be disordered, or stable only at another pressure or temperature. The main method is r²SCAN. Every method takes the main one's 0 K lattice. The transport is semiclassical, and the scattering isn't calculated: all states are assumed to have equal times. The mean is a third of the Hall tensor's trace, and is negative for electrons. Our Hall coefficients missed their lab check, which was fixed beforehand for equal paths. In 15 nonmagnetic compounds at room temperature, two of them silicides and none an aluminide, the main method's differed from the measured ones by a median 59%, with one sign wrong, and 5 of 14 elements' signs were wrong too. For equal times the compounds' differed by 57%, with no sign wrong. With the phonons' own scattering they differed by 39%, with no sign wrong, in the 14 that gave a value. Most of the measurements are of films or were read off figures, and three doubtful ones were left out. Other studies of three of our worst misses, which we looked for only afterwards, differ from those used by up to tenfold and lie nearer to ours, so these figures may overstate our errors up to twofold."], "members": [{"member": "MgIr3Si7 (R-3c)", "note": "In HSE06 the program warned of a possible lower state, with a gap or unpaired spins, though true metals can get that warning too. None was searched for.", "r²SCAN": 8.51, "PBEsol": 8.91, "LAK": 8.76, "HSE06": 8.36, "r²SCAN with spin–orbit coupling": 8.1}, {"member": "CaIr3Si7 (R-3c)", "note": "In HSE06 the program warned of a possible lower state, with a gap or unpaired spins, though true metals can get that warning too. None was searched for.", "r²SCAN": 5.78, "PBEsol": 5.44, "LAK": 5.77, "HSE06": 6.3, "r²SCAN with spin–orbit coupling": 6.06}, {"member": "ScIr3Si7 (R-3c)", "note": "In r²SCAN, PBEsol, LAK, HSE06 and r²SCAN with spin–orbit coupling its Fermi surface is small, so a slight shift of its bands or slight doping could change these values greatly. The mean Hall coefficient's sign depends on the scattering: r²SCAN's for equal paths is the opposite of that for equal times, and so may be wrong.", "r²SCAN": 133.0, "PBEsol": 22.6, "LAK": 172.0, "HSE06": 1930.0, "r²SCAN with spin–orbit coupling": 110.0}], "agreement": {"margin": 0.05, "all methods": {"on_each_member's_sign": {"agree": 3, "disagree": 0}, "on_each_pair's_order": {"agree": 3, "disagree": 0}}, "PBEsol against r²SCAN": {"on_each_member's_sign": {"agree": 3, "disagree": 0}, "on_each_pair's_order": {"agree": 3, "disagree": 0}, "mean_difference": -36.8, "mean_absolute_difference_as_percent_of_the_mean_size": 75.5, "mean_absolute_difference_in_changes_between_members_as_percent_of_their_mean_size": 87.1}, "LAK against r²SCAN": {"on_each_member's_sign": {"agree": 3, "disagree": 0}, "on_each_pair's_order": {"agree": 3, "disagree": 0}, "mean_difference": 13.1, "mean_absolute_difference_as_percent_of_the_mean_size": 26.7, "mean_absolute_difference_in_changes_between_members_as_percent_of_their_mean_size": 30.7}, "HSE06 against r²SCAN": {"on_each_member's_sign": {"agree": 3, "disagree": 0}, "on_each_pair's_order": {"agree": 3, "disagree": 0}, "mean_difference": 599.0, "mean_absolute_difference_as_percent_of_the_mean_size": 1220.5, "mean_absolute_difference_in_changes_between_members_as_percent_of_their_mean_size": 1412.6}, "r²SCAN with spin–orbit coupling against r²SCAN": {"on_each_member's_sign": {"agree": 3, "disagree": 0}, "on_each_pair's_order": {"agree": 3, "disagree": 0}, "mean_difference": -7.71, "mean_absolute_difference_as_percent_of_the_mean_size": 16.1, "mean_absolute_difference_in_changes_between_members_as_percent_of_their_mean_size": 18.3}}}, {"quantity": "the transverse magnetoresistance at 295 K, in 10 T and for a path of 10 nm, in %", "methods_and_checks": ["Plane-wave PAW DFT, on perfect crystals at zero pressure, some of which may really be disordered, or stable only at another pressure or temperature. The main method is r²SCAN. Every method takes the main one's 0 K lattice. The transport is semiclassical, and the scattering isn't calculated: all states are assumed to have equal paths. It's a mean over three axes at right angles, and has no lab check."], "members": [{"member": "MgIr3Si7 (R-3c)", "note": "In HSE06 the program warned of a possible lower state, with a gap or unpaired spins, though true metals can get that warning too. None was searched for.", "r²SCAN": 1.7, "PBEsol": 1.7, "LAK": 1.7, "HSE06": 1.7, "r²SCAN with spin–orbit coupling": 1.4}, {"member": "CaIr3Si7 (R-3c)", "note": "In HSE06 the program warned of a possible lower state, with a gap or unpaired spins, though true metals can get that warning too. None was searched for.", "r²SCAN": 2.2, "PBEsol": 2.3, "LAK": 2.2, "HSE06": 2.2, "r²SCAN with spin–orbit coupling": 1.9}, {"member": "ScIr3Si7 (R-3c)", "note": "In r²SCAN, PBEsol, LAK, HSE06 and r²SCAN with spin–orbit coupling its Fermi surface is small, so a slight shift of its bands or slight doping could change these values greatly.", "r²SCAN": 2.4, "PBEsol": 2.2, "LAK": 2.5, "HSE06": 5.6, "r²SCAN with spin–orbit coupling": 2.2}], "agreement": {"margin": 0.01, "all methods": {"on_each_member's_sign": {"agree": 3, "disagree": 0}, "on_each_pair's_order": {"agree": 2, "disagree": 1}}, "PBEsol against r²SCAN": {"on_each_member's_sign": {"agree": 3, "disagree": 0}, "on_each_pair's_order": {"agree": 2, "disagree": 1}, "mean_difference": -0.0333, "mean_absolute_difference_as_percent_of_the_mean_size": 4.8, "mean_absolute_difference_in_changes_between_members_as_percent_of_their_mean_size": 42.9}, "LAK against r²SCAN": {"on_each_member's_sign": {"agree": 3, "disagree": 0}, "on_each_pair's_order": {"agree": 3, "disagree": 0}, "mean_difference": 0.0333, "mean_absolute_difference_as_percent_of_the_mean_size": 1.6, "mean_absolute_difference_in_changes_between_members_as_percent_of_their_mean_size": 14.3}, "HSE06 against r²SCAN": {"on_each_member's_sign": {"agree": 3, "disagree": 0}, "on_each_pair's_order": {"agree": 3, "disagree": 0}, "mean_difference": 1.07, "mean_absolute_difference_as_percent_of_the_mean_size": 50.8, "mean_absolute_difference_in_changes_between_members_as_percent_of_their_mean_size": 457.1}, "r²SCAN with spin–orbit coupling against r²SCAN": {"on_each_member's_sign": {"agree": 3, "disagree": 0}, "on_each_pair's_order": {"agree": 3, "disagree": 0}, "mean_difference": -0.267, "mean_absolute_difference_as_percent_of_the_mean_size": 12.7, "mean_absolute_difference_in_changes_between_members_as_percent_of_their_mean_size": 14.3}}}]}